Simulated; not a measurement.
{"formula": "MgTi2O4", "space_group": "P1", "property": "Bader charges", "method": {"name": "r²SCAN+U (U = 1.4 eV on Ti), with Bader's analysis of the density", "program": "our DFT code", "known_error": "In our tests on over 100 crystals, our DFT code's and VASP's mean charges of an element differed by 0.01 e in the median, and by about 0.3 e at most, in perchlorates, where our DFT code's match a calculation with all the electrons."}, "notes": ["Sites are numbered by element in the order of the structure's list, and are given only where an element's atoms differ by 0.05 e or more.", "A Bader charge is not an oxidation state: in a salt it's usually smaller, and in an alloy it also counts how the atoms share the space.", "Our own script averages the atoms' charges, and gives any maximum of the density on a bond between two like atoms of a non-metal or metalloid to those atoms.", "The remaining notes are on the crystal's structure and ground state.", "r²SCAN+U can choose the wrong magnetic order, or give one to a crystal that really has none.", "A U can give moments to a compound with one d electron that really has none, as it does the metal SrVO₃, and VO₂, whose ions really pair.", "With a U, an order of the d orbitals can distort a crystal far more than it really does."], "caution": "The crystal's structure or ground state is in some doubt; see the notes after the results.", "values": {"mean_charges_e": {"Mg": 1.75, "Ti": 2.01, "O": -1.44}, "charges_of_unlike_sites_e": {"Ti1": 2.04, "Ti2": 2.01, "Ti3": 1.85, "Ti4": 2.02, "Ti5": 2.02, "Ti6": 2.0, "Ti7": 2.01, "Ti8": 2.04, "Ti9": 2.01, "Ti10": 1.83, "Ti11": 1.99, "Ti12": 1.87, "Ti13": 2.03, "Ti14": 2.26, "Ti15": 2.24, "Ti16": 1.96, "O1": -1.43, "O2": -1.52, "O3": -1.48, "O4": -1.44, "O5": -1.47, "O6": -1.5, "O7": -1.43, "O8": -1.46, "O9": -1.43, "O10": -1.39, "O11": -1.47, "O12": -1.5, "O13": -1.42, "O14": -1.44, "O15": -1.5, "O16": -1.46, "O17": -1.39, "O18": -1.43, "O19": -1.42, "O20": -1.48, "O21": -1.49, "O22": -1.44, "O23": -1.47, "O24": -1.43, "O25": -1.41, "O26": -1.36, "O27": -1.38, "O28": -1.47, "O29": -1.51, "O30": -1.42, "O31": -1.38, "O32": -1.38}, "mean_basin_volumes_Å3": {"Mg": 4.7, "Ti": 8.7, "O": 13.9}}, "structure": {"cell": {"a": 5.959, "b": 6.074, "c": 19.993, "alpha": 98.55, "beta": 90.08, "gamma": 119.37}, "sites": [["Mg", "1a", 0, 0, 0], ["Mg", "1a", 0.0271, 0.0542, 0.5955], ["Mg", "1a", 0.1233, 0.247, 0.8748], ["Mg", "1a", 0.2463, 0.4889, 0.749], ["Mg", "1a", 0.2833, 0.5637, 0.3425], ["Mg", "1a", 0.4888, 0.9842, 0.4996], ["Mg", "1a", 0.7566, 0.5104, 0.2497], ["Mg", "1a", 0.878, 0.7536, 0.1252], ["Ti", "1a", 0.0003, 0.4965, 0.0003], ["Ti", "1a", 0.2244, 0.4469, 0.1602], ["Ti", "1a", 0.2584, 0.9951, 0.749], ["Ti", "1a", 0.2621, 0.0119, 0.2507], ["Ti", "1a", 0.3739, 0.7413, 0.623], ["Ti", "1a", 0.4675, 0.9365, 0.9079], ["Ti", "1a", 0.4874, 0.4935, 0.4987], ["Ti", "1a", 0.4971, 0.4966, 0.0009], ["Ti", "1a", 0.5289, 0.0573, 0.0924], ["Ti", "1a", 0.6268, 0.2531, 0.3742], ["Ti", "1a", 0.7205, 0.4378, 0.6515], ["Ti", "1a", 0.7365, 0.9933, 0.7482], ["Ti", "1a", 0.7532, 0.0133, 0.2502], ["Ti", "1a", 0.7793, 0.5586, 0.8422], ["Ti", "1a", 0.9676, 0.9397, 0.4056], ["Ti", "1a", 0.995, 0.4978, 0.499], ["O", "1a", 0.0585, 0.1136, 0.1854], ["O", "1a", 0.0608, 0.122, 0.697], ["O", "1a", 0.0728, 0.6624, 0.1918], ["O", "1a", 0.0859, 0.6346, 0.6877], ["O", "1a", 0.1644, 0.8455, 0.0561], ["O", "1a", 0.1763, 0.838, 0.5577], ["O", "1a", 0.1832, 0.3657, 0.0594], ["O", "1a", 0.1881, 0.382, 0.5605], ["O", "1a", 0.3026, 0.6043, 0.937], ["O", "1a", 0.3144, 0.1203, 0.4371], ["O", "1a", 0.3165, 0.1505, 0.9422], ["O", "1a", 0.3155, 0.616, 0.4428], ["O", "1a", 0.4313, 0.3659, 0.8125], ["O", "1a", 0.4321, 0.8603, 0.8087], ["O", "1a", 0.4432, 0.3554, 0.308], ["O", "1a", 0.4486, 0.8918, 0.3099], ["O", "1a", 0.5563, 0.1117, 0.6825], ["O", "1a", 0.5582, 0.6317, 0.6903], ["O", "1a", 0.5733, 0.1455, 0.1901], ["O", "1a", 0.5924, 0.6629, 0.1918], ["O", "1a", 0.655, 0.8472, 0.5619], ["O", "1a", 0.6645, 0.3534, 0.5521], ["O", "1a", 0.682, 0.8454, 0.0561], ["O", "1a", 0.6971, 0.3916, 0.0634], ["O", "1a", 0.8064, 0.1292, 0.4387], ["O", "1a", 0.811, 0.6309, 0.4363], ["O", "1a", 0.8136, 0.6268, 0.9371], ["O", "1a", 0.8336, 0.1507, 0.942], ["O", "1a", 0.9171, 0.3557, 0.3074], ["O", "1a", 0.9353, 0.3676, 0.8119], ["O", "1a", 0.9379, 0.8748, 0.815], ["O", "1a", 0.9393, 0.8772, 0.3115]], "relaxed_in": "r²SCAN+U (U = 1.4 eV on Ti)", "starting_structure": "a calculated one from the Materials Project"}, "ground_state": {"method": "r²SCAN+U", "program": "our DFT code", "energy_above_hull_meV_per_atom": 57, "magnetic_order": "ferrimagnetic", "kind_of_order_is_decided_in_this_method": false}, "notes_on_the_results": {"notes": ["The remaining notes are on the crystal's structure and ground state.", "The crystal's relaxation began in space group Cm with 56 atoms in the primitive cell, and didn't keep that symmetry.", "The crystal lies 57 meV per atom above another structure of this formula, one from the Materials Project in space group P4_1.", "The magnetic order is undecided, since the lowest states are too close to rank with confidence.", "Against the structure on which the magnetic orders were first compared, the lowest one's relaxation shifts atoms by up to 0.09 Å."]}, "run_times": {"this_property": ["Our DFT code, r²SCAN+U single point with Bader charges (56 atoms, 84 k-points, spin-polarised): 20 min on 16 vCPUs (Intel Xeon)."]}}